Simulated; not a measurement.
{"formula": "Y3Rh7Si4", "space_group": "C2/m", "property": "electric field gradients and quadrupole couplings", "method": {"name": "r²SCAN", "program": "dft", "known_error": "In our tests on 74 crystals, 83 quadrupole couplings of various elements lay typically 10% from the measured ones, and within 25% four times in five, though small ones can be far off."}, "notes": ["The gradients are for atoms at rest. Vzz is the tensor's principal value of largest size. A site's number counts its element's sites in the structure's order."], "caution": "Some of these results are doubtful; see the notes after them.", "values": {"sites": {"Y1": {"Vzz_1e21_V_per_m2": -8.23, "asymmetry": 0.39}, "Y2": {"Vzz_1e21_V_per_m2": 2.29, "asymmetry": 0.45}, "Rh1": {"Vzz_1e21_V_per_m2": -7.8, "asymmetry": 0.96, "Vzz_axis": "at 26° to its shortest bond (to Si)"}, "Rh2": {"Vzz_1e21_V_per_m2": 7.52, "asymmetry": 0.04, "Vzz_axis": "at 57° to its shortest bond (to Si)"}, "Rh3": {"Vzz_1e21_V_per_m2": -5.83, "asymmetry": 0.35, "Vzz_axis": "at 26° to its shortest bond (to Si)"}, "Rh4": {"Vzz_1e21_V_per_m2": -6.68, "asymmetry": 0.63, "Vzz_axis": "at 63° to its shortest bond (to Si)"}, "Si1": {"Vzz_1e21_V_per_m2": 1.78, "asymmetry": 0.08}, "Si2": {"Vzz_1e21_V_per_m2": -1.69, "asymmetry": 0.21}}}, "structure": {"cell": {"a": 15.109, "b": 3.986, "c": 9.153, "beta": 125.01}, "sites": [["Y", "2a", 0, 0, 0], ["Y", "4i", 0.3312, 0, 0.336], ["Rh", "2c", 0, 0, 0.5], ["Rh", "4i", 0.1645, 0, 0.4214], ["Rh", "4i", 0.304, 0, 0.9531], ["Rh", "4i", 0.4955, 0, 0.7296], ["Si", "4i", 0.1132, 0, 0.8366], ["Si", "4i", 0.3338, 0, 0.7186]], "relaxed_in": "r²SCAN", "starting_structure": "a calculated one from the Alexandria database"}, "ground_state": {"method": "r²SCAN", "program": "dft", "energy_above_hull_meV_per_atom": 39, "magnetic_order": "none"}, "notes_on_the_results": {"notes": ["By Löwdin's projections, Rh1's d orbitals hold 8.41 electrons, and dxy + dx²−y² − (dxz + dyz)/2 − dz² is +0.13, with z along the axis of Vzz; Rh2's d orbitals hold 8.41 electrons, and dxy + dx²−y² − (dxz + dyz)/2 − dz² is −0.07, with z along the axis of Vzz; Rh4's d orbitals hold 8.36 electrons, and dxy + dx²−y² − (dxz + dyz)/2 − dz² is −0.09, with z along the axis of Vzz. These counts move charge from anions to cations, so they compare only between sites with like neighbours, and to about 0.03 electron. A positive imbalance makes Vzz more positive, but uneven p orbitals, which aren't counted, often outweigh it.", "At Y1, Y2, Si1 and Si2, a coarser mesh of k-points may change the gradient by up to a quarter, or by 0.04 × 10²¹ V/m² where it is small.", "Where the asymmetry is near 1, Vzz's sign and axis say little."]}, "run_times": {"this_property": ["r²SCAN single point with electric field gradients, 2 runs (14 atoms): 19 s (432 k-points) and 29 s (864 k-points) on 16 vCPUs (AMD EPYC).", "r²SCAN single point (14 atoms, 432 k-points): 22 s on 16 vCPUs (AMD EPYC).", "Together these used 19 vCPU-minutes."]}}